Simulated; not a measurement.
{"material": "amorphous AlBO₃ on GaN", "family": "amorphous insulators on GaN and silicon carbide", "design": {"channel": "GaN", "host": "Al", "guest": "B", "share": 0.5, "nitrogen": 0}, "what": "one periodic stack of amorphous AlBO₃ and GaN(0001), with two interfaces", "formula": "Al27Ga120B27H18N120O90", "method": "Quenched from the melt with the learned potential PET-MAD, and partly relaxed in r²SCAN with the channel's inner planes held. The barriers use this stack's line-up, HSE06 edges for the channel, and dielectric-dependent PBE0 edges for the vibrating glass. The channel is two mirrored halves, whose backs are capped with hydrogen and face each other across a gap.", "check_against_measurements": {"summary": "Barriers for holes were compared with 18 photoemission values from three groups, mostly of simple oxides on GaN. A change of insulator within one group's values was 0.63 eV off, against 1.03 eV for predicting no change, but among the metal oxides alone it was hardly better than predicting no change. Barriers for electrons failed the same check (1.6 eV off, no better than no change), and oxynitrides, the interface's own dipole and the other properties are unchecked.", "properties": {"barrier for holes": {"bar": "missed, with an error in a change of 0.63 eV, where 0.5 was allowed and predicting no change gives 1.03", "least_change_taken_as_resolved": "0.65 eV"}}, "failed": {"barrier for electrons": "an error in a change of 1.63 eV, against a bar of 0.50 and 1.60 for predicting no change"}}, "known_limit": "Against 12 measured cases on GaN and SiC, ten of this method's conduction edges were within about 0.8 eV, as often high as low. MgO's was about 3 eV too low, and that of an oxide of Al and Ti 1.5 eV too high. So a change in the barrier for electrons between insulators was no better than predicting none.", "caveats": ["By our own rule, a cell is partly crystallised if its cations' strongest Bragg peak is over half a perfect crystal's. Glassy ones have 0.15 to 0.4 of it, and some lie between.", "The hybrid's gaps of these glasses can miss those of real films by about 2 eV either way. Silica's is 9.9 eV against a measured 8.9 (Afanas'ev and Stesmans, 2000), and MgO's barriers on GaN are 2.3 eV for holes and 0.1 for electrons, against a measured 1.2 and 2.8 (Supardan and colleagues, 2019)."], "against_photoemission": "This very pair wasn't compared. In the check's Al₂O₃ on GaN, the insulator's conduction edge over the channel's valence edge is 0.13 eV above the median of 3 series of measurements (whose values span 0.8 eV), and the barrier for holes is within 0.1 eV of the median of 2 series of measurements (whose values span 0.8 eV). In the check's Al₀.₆₄Ti₀.₃₆O₁.₆₈ on GaN, the insulator's conduction edge over the channel's valence edge is 1.55 eV above one group's measured value, and the barrier for holes is 0.66 eV above one group's measured value. This design may miss by another amount.", "quench_ps": 13.8, "partly_crystallised": false, "strongest_bragg_peak_of_the_cations": 0.131, "barriers_ev": {"electrons": 2.881, "holes": 2.449}, "r2scan_gap_at_one_k_point_ev": 1.35, "largest_force_left_ev_angstrom": 0.057, "structure_from_learned_potential": {"lattice_angstrom": [[9.567, 5.524, 0.0], [-9.567, 5.524, 0.0], [0.0, 0.0, 47.194]], "sites_fractional": [["Ga", 0.0001, 0.5024, 0.5955], ["Ga", 0.1644, 0.8353, 0.593], ["Ga", 0.9987, 0.9964, 0.5919], ["Ga", 0.1698, 0.3353, 0.5945], ["Ga", 0.3253, 0.6651, 0.5939], ["Ga", 0.3319, 0.1639, 0.5926], ["Ga", 0.4969, 0.5043, 0.5946], ["Ga", 0.6684, 0.8348, 0.5904], ["Ga", 0.498, 0.003, 0.5928], ["Ga", 0.6714, 0.3354, 0.5968], ["Ga", 0.8321, 0.6651, 0.5943], ["Ga", 0.8296, 0.1587, 0.5932], ["N", 0.1626, 0.6669, 0.5798], ["N", 0.3316, 0.9998, 0.5788], ["N", 0.1685, 0.1689, 0.5803], ["N", 0.3326, 0.5021, 0.5801], ["N", 0.4971, 0.8336, 0.5817], ["N", 0.5024, 0.3359, 0.5837], ["N", 0.6656, 0.6647, 0.5801], ["N", 0.8351, 0.9989, 0.578], ["N", 0.6676, 0.1709, 0.5808], ["N", 0.8314, 0.4978, 0.5814], ["N", 0.9953, 0.8268, 0.5794], ["N", 0.9988, 0.3323, 0.583], ["Ga", 0.1658, 0.6666, 0.5392], ["Ga", 0.3326, 0.9995, 0.5385], ["Ga", 0.167, 0.1673, 0.5392], ["Ga", 0.3333, 0.5003, 0.5392], ["Ga", 0.4988, 0.833, 0.5394], ["Ga", 0.5013, 0.3341, 0.5403], ["Ga", 0.667, 0.6659, 0.5391], ["Ga", 0.8342, 0.0003, 0.5379], ["Ga", 0.6671, 0.1681, 0.5395], ["Ga", 0.8331, 0.4996, 0.5399], ["Ga", 0.9992, 0.8319, 0.5388], ["Ga", 0.0002, 0.3337, 0.5403], ["N", 0.0, 0.5, 0.5259], ["N", 0.1667, 0.8333, 0.5259], ["N", 0.0, 0.0, 0.5259], ["N", 0.1667, 0.3333, 0.5259], ["N", 0.3333, 0.6667, 0.5259], ["N", 0.3333, 0.1667, 0.5259], ["N", 0.5, 0.5, 0.5259], ["N", 0.6667, 0.8333, 0.5259], ["N", 0.5, 0.0, 0.5259], ["N", 0.6667, 0.3333, 0.5259], ["N", 0.8333, 0.6667, 0.5259], ["N", 0.8333, 0.1667, 0.5259], ["Ga", 0.0, 0.5, 0.4845], ["Ga", 0.1667, 0.8333, 0.4845], ["Ga", 0.0, 0.0, 0.4845], ["Ga", 0.1667, 0.3333, 0.4845], ["Ga", 0.3333, 0.6667, 0.4845], ["Ga", 0.3333, 0.1667, 0.4845], ["Ga", 0.5, 0.5, 0.4845], ["Ga", 0.6667, 0.8333, 0.4845], ["Ga", 0.5, 0.0, 0.4845], ["Ga", 0.6667, 0.3333, 0.4845], ["Ga", 0.8333, 0.6667, 0.4845], ["Ga", 0.8333, 0.1667, 0.4845], ["N", 0.1667, 0.6667, 0.4709], ["N", 0.3333, 1.0, 0.4709], ["N", 0.1667, 0.1667, 0.4709], ["N", 0.3333, 0.5, 0.4709], ["N", 0.5, 0.8333, 0.4709], ["N", 0.5, 0.3333, 0.4709], ["N", 0.6667, 0.6667, 0.4709], ["N", 0.8333, 1.0, 0.4709], ["N", 0.6667, 0.1667, 0.4709], ["N", 0.8333, 0.5, 0.4709], ["N", 0.0, 0.8333, 0.4709], ["N", 1.0, 0.3333, 0.4709], ["Ga", 0.1667, 0.6667, 0.4294], ["Ga", 0.3333, 1.0, 0.4294], ["Ga", 0.1667, 0.1667, 0.4294], ["Ga", 0.3333, 0.5, 0.4294], ["Ga", 0.5, 0.8333, 0.4294], ["Ga", 0.5, 0.3333, 0.4294], ["Ga", 0.6667, 0.6667, 0.4294], ["Ga", 0.8333, 1.0, 0.4294], ["Ga", 0.6667, 0.1667, 0.4294], ["Ga", 0.8333, 0.5, 0.4294], ["Ga", 0.0, 0.8333, 0.4294], ["Ga", 1.0, 0.3333, 0.4294], ["N", 0.0, 0.5, 0.4159], ["N", 0.1667, 0.8333, 0.4159], ["N", 0.0, 0.0, 0.4159], ["N", 0.1667, 0.3333, 0.4159], ["N", 0.3333, 0.6667, 0.4159], ["N", 0.3333, 0.1667, 0.4159], ["N", 0.5, 0.5, 0.4159], ["N", 0.6667, 0.8333, 0.4159], ["N", 0.5, 0.0, 0.4159], ["N", 0.6667, 0.3333, 0.4159], ["N", 0.8333, 0.6667, 0.4159], ["N", 0.8333, 0.1667, 0.4159], ["Ga", 0.0, 0.5, 0.3744], ["Ga", 0.1667, 0.8333, 0.3744], ["Ga", 0.0, 0.0, 0.3744], ["Ga", 0.1667, 0.3333, 0.3744], ["Ga", 0.3333, 0.6667, 0.3744], ["Ga", 0.3333, 0.1667, 0.3744], ["Ga", 0.5, 0.5, 0.3744], ["Ga", 0.6667, 0.8333, 0.3744], ["Ga", 0.5, 0.0, 0.3744], ["Ga", 0.6667, 0.3333, 0.3744], ["Ga", 0.8333, 0.6667, 0.3744], ["Ga", 0.8333, 0.1667, 0.3744], ["N", 0.1667, 0.6667, 0.3608], ["N", 0.3333, 1.0, 0.3608], ["N", 0.1667, 0.1667, 0.3608], ["N", 0.3333, 0.5, 0.3608], ["N", 0.5, 0.8333, 0.3608], ["N", 0.5, 0.3333, 0.3608], ["N", 0.6667, 0.6667, 0.3608], ["N", 0.8333, 1.0, 0.3608], ["N", 0.6667, 0.1667, 0.3608], ["N", 0.8333, 0.5, 0.3608], ["N", 0.0, 0.8333, 0.3608], ["N", 1.0, 0.3333, 0.3608], ["H", 0.3333, 1.0, 0.3392], ["H", 0.1667, 0.1667, 0.3392], ["H", 0.3333, 0.5, 0.3392], ["H", 0.5, 0.8333, 0.3392], ["H", 0.6667, 0.6667, 0.3392], ["H", 0.6667, 0.1667, 0.3392], ["H", 0.8333, 0.5, 0.3392], ["H", 0.0, 0.8333, 0.3392], ["H", 1.0, 0.3333, 0.3392], ["Ga", 0.0014, 0.5091, 0.0043], ["Ga", 0.1679, 0.8385, 0.0015], ["Ga", 0.9879, 0.9971, 0.9941], ["Ga", 0.1601, 0.328, 0.9965], ["Ga", 0.3316, 0.6663, 0.0019], ["Ga", 0.3352, 0.1616, 0.9988], ["Ga", 0.5008, 0.4957, 0.0006], ["Ga", 0.6592, 0.8244, 0.9982], ["Ga", 0.5022, 0.0014, 0.0019], ["Ga", 0.6879, 0.3447, 0.9967], ["Ga", 0.8275, 0.6629, 0.9991], ["Ga", 0.8459, 0.1739, 0.9977], ["N", 0.1698, 0.6732, 0.015], ["N", 0.3338, 0.001, 0.0153], ["N", 0.1646, 0.1621, 0.0099], ["N", 0.3302, 0.4956, 0.0129], ["N", 0.4998, 0.832, 0.0138], ["N", 0.5064, 0.3286, 0.0109], ["N", 0.6621, 0.6654, 0.0145], ["N", 0.8257, 0.9947, 0.0117], ["N", 0.6736, 0.1687, 0.0123], ["N", 0.8358, 0.5047, 0.0159], ["N", 0.997, 0.8333, 0.0119], ["N", 0.0054, 0.3424, 0.014], ["Ga", 0.1674, 0.668, 0.056], ["Ga", 0.3334, 0.0003, 0.0557], ["Ga", 0.1656, 0.1653, 0.0531], ["Ga", 0.3324, 0.4985, 0.0544], ["Ga", 0.5012, 0.8334, 0.055], ["Ga", 0.5017, 0.3321, 0.0537], ["Ga", 0.6664, 0.6671, 0.055], ["Ga", 0.8322, 0.9989, 0.0534], ["Ga", 0.669, 0.168, 0.0539], ["Ga", 0.8323, 0.5003, 0.0558], ["Ga", 0.9987, 0.8334, 0.0538], ["Ga", 0.0008, 0.3337, 0.0549], ["N", 0.0, 0.5, 0.0686], ["N", 0.1667, 0.8333, 0.0686], ["N", 0.0, 0.0, 0.0686], ["N", 0.1667, 0.3333, 0.0686], ["N", 0.3333, 0.6667, 0.0686], ["N", 0.3333, 0.1667, 0.0686], ["N", 0.5, 0.5, 0.0686], ["N", 0.6667, 0.8333, 0.0686], ["N", 0.5, 0.0, 0.0686], ["N", 0.6667, 0.3333, 0.0686], ["N", 0.8333, 0.6667, 0.0686], ["N", 0.8333, 0.1667, 0.0686], ["Ga", 0.0, 0.5, 0.1101], ["Ga", 0.1667, 0.8333, 0.1101], ["Ga", 0.0, 0.0, 0.1101], ["Ga", 0.1667, 0.3333, 0.1101], ["Ga", 0.3333, 0.6667, 0.1101], ["Ga", 0.3333, 0.1667, 0.1101], ["Ga", 0.5, 0.5, 0.1101], ["Ga", 0.6667, 0.8333, 0.1101], ["Ga", 0.5, 0.0, 0.1101], ["Ga", 0.6667, 0.3333, 0.1101], ["Ga", 0.8333, 0.6667, 0.1101], ["Ga", 0.8333, 0.1667, 0.1101], ["N", 0.1667, 0.6667, 0.1236], ["N", 0.3333, 1.0, 0.1236], ["N", 0.1667, 0.1667, 0.1236], ["N", 0.3333, 0.5, 0.1236], ["N", 0.5, 0.8333, 0.1236], ["N", 0.5, 0.3333, 0.1236], ["N", 0.6667, 0.6667, 0.1236], ["N", 0.8333, 1.0, 0.1236], ["N", 0.6667, 0.1667, 0.1236], ["N", 0.8333, 0.5, 0.1236], ["N", 0.0, 0.8333, 0.1236], ["N", 1.0, 0.3333, 0.1236], ["Ga", 0.1667, 0.6667, 0.1651], ["Ga", 0.3333, 1.0, 0.1651], ["Ga", 0.1667, 0.1667, 0.1651], ["Ga", 0.3333, 0.5, 0.1651], ["Ga", 0.5, 0.8333, 0.1651], ["Ga", 0.5, 0.3333, 0.1651], ["Ga", 0.6667, 0.6667, 0.1651], ["Ga", 0.8333, 1.0, 0.1651], ["Ga", 0.6667, 0.1667, 0.1651], ["Ga", 0.8333, 0.5, 0.1651], ["Ga", 0.0, 0.8333, 0.1651], ["Ga", 1.0, 0.3333, 0.1651], ["N", 0.0, 0.5, 0.1787], ["N", 0.1667, 0.8333, 0.1787], ["N", 0.0, 0.0, 0.1787], ["N", 0.1667, 0.3333, 0.1787], ["N", 0.3333, 0.6667, 0.1787], ["N", 0.3333, 0.1667, 0.1787], ["N", 0.5, 0.5, 0.1787], ["N", 0.6667, 0.8333, 0.1787], ["N", 0.5, 0.0, 0.1787], ["N", 0.6667, 0.3333, 0.1787], ["N", 0.8333, 0.6667, 0.1787], ["N", 0.8333, 0.1667, 0.1787], ["Ga", 0.0, 0.5, 0.2201], ["Ga", 0.1667, 0.8333, 0.2201], ["Ga", 0.0, 0.0, 0.2201], ["Ga", 0.1667, 0.3333, 0.2201], ["Ga", 0.3333, 0.6667, 0.2201], ["Ga", 0.3333, 0.1667, 0.2201], ["Ga", 0.5, 0.5, 0.2201], ["Ga", 0.6667, 0.8333, 0.2201], ["Ga", 0.5, 0.0, 0.2201], ["Ga", 0.6667, 0.3333, 0.2201], ["Ga", 0.8333, 0.6667, 0.2201], ["Ga", 0.8333, 0.1667, 0.2201], ["N", 0.1667, 0.6667, 0.2337], ["N", 0.3333, 1.0, 0.2337], ["N", 0.1667, 0.1667, 0.2337], ["N", 0.3333, 0.5, 0.2337], ["N", 0.5, 0.8333, 0.2337], ["N", 0.5, 0.3333, 0.2337], ["N", 0.6667, 0.6667, 0.2337], ["N", 0.8333, 1.0, 0.2337], ["N", 0.6667, 0.1667, 0.2337], ["N", 0.8333, 0.5, 0.2337], ["N", 0.0, 0.8333, 0.2337], ["N", 1.0, 0.3333, 0.2337], ["H", 0.3333, 1.0, 0.2553], ["H", 0.1667, 0.1667, 0.2553], ["H", 0.3333, 0.5, 0.2553], ["H", 0.5, 0.8333, 0.2553], ["H", 0.6667, 0.6667, 0.2553], ["H", 0.6667, 0.1667, 0.2553], ["H", 0.8333, 0.5, 0.2553], ["H", 0.0, 0.8333, 0.2553], ["H", 1.0, 0.3333, 0.2553], ["O", 0.3962, 0.5663, 0.9246], ["O", 0.4601, 0.7088, 0.6735], ["O", 0.4313, 0.1976, 0.778], ["O", 0.1674, 0.6697, 0.9101], ["O", 0.2237, 0.3571, 0.6324], ["B", 0.0587, 0.0905, 0.9088], ["O", 0.1805, 0.2408, 0.7825], ["O", 0.7846, 0.3299, 0.9646], ["O", 0.4452, 0.6046, 0.7671], ["O", 0.5669, 0.4744, 0.7676], ["O", 0.7775, 0.0841, 0.6286], ["B", 0.1904, 0.3954, 0.7034], ["B", 0.3353, 0.9462, 0.8522], ["O", 0.1552, 0.0495, 0.9053], ["O", 0.8716, 0.9762, 0.7481], ["B", 0.7949, 0.3473, 0.764], ["O", 0.3526, 0.8855, 0.8772], ["Al", 0.256, 0.7019, 0.8654], ["B", 0.607, 0.9315, 0.8013], ["B", 0.3695, 0.7386, 0.6885], ["O", 0.9628, 0.3763, 0.9303], ["O", 0.3427, 0.9157, 0.7654], ["O", 0.0103, 0.9836, 0.6289], ["O", 0.2898, 0.4529, 0.683], ["O", 0.8714, 0.1436, 0.7142], ["B", 0.3998, 0.9129, 0.906], ["B", 0.8814, 0.8844, 0.9331], ["Al", 0.8571, 0.1589, 0.6752], ["B", 0.8279, 0.4815, 0.7214], ["B", 0.5407, 0.3836, 0.9004], ["O", 0.1068, 0.7277, 0.7817], ["O", 0.3496, 0.6915, 0.8003], ["Al", 0.1974, 0.14, 0.7048], ["Al", 0.3543, 0.88, 0.729], ["O", 0.093, 0.2259, 0.9086], ["O", 0.5731, 0.3496, 0.8751], ["O", 0.4649, 0.9815, 0.9642], ["O", 0.2708, 0.8358, 0.8333], ["O", 0.3827, 0.6728, 0.85], ["O", 0.2675, 0.7552, 0.6786], ["B", 0.4413, 0.1351, 0.6993], ["Al", 0.5702, 0.7413, 0.7056], ["O", 0.173, 0.8488, 0.6316], ["O", 0.3795, 0.2041, 0.7069], ["O", 0.6802, 0.9116, 0.7165], ["O", 0.8476, 0.4539, 0.7819], ["O", 0.0167, 0.2714, 0.6594], ["O", 0.6051, 0.6369, 0.7316], ["B", 0.7732, 0.6397, 0.8318], ["O", 0.7886, 0.6302, 0.6339], ["Al", 0.9213, 0.6334, 0.7776], ["O", 0.3324, 0.1277, 0.6326], ["Al", 0.6686, 0.6791, 0.6472], ["Al", 0.0682, 0.8138, 0.6992], ["B", 0.9078, 0.4146, 0.9516], ["O", 0.0056, 0.5489, 0.964], ["O", 0.1607, 0.2731, 0.7172], ["Al", 0.6443, 0.6137, 0.9446], ["O", 0.6309, 0.5175, 0.9104], ["O", 0.9289, 0.6124, 0.9024], ["Al", 0.2839, 0.1792, 0.7959], ["O", 0.9631, 0.8254, 0.7636], ["B", 0.8001, 0.0097, 0.7256], ["B", 0.7679, 0.9699, 0.6422], ["B", 0.3451, 0.9771, 0.9549], ["O", 0.7011, 0.9699, 0.7792], ["O", 0.4092, 0.7601, 0.7171], ["B", 0.3318, 0.5765, 0.7826], ["Al", 0.3102, 0.128, 0.923], ["Al", 0.5553, 0.1535, 0.7903], ["O", 0.4268, 0.2958, 0.9152], ["O", 0.1662, 0.9745, 0.6834], ["O", 0.2718, 0.6311, 0.6316], ["O", 0.1694, 0.9902, 0.7953], ["O", 0.9751, 0.1854, 0.9691], ["Al", 0.9836, 0.31, 0.7312], ["Al", 0.8589, 0.5406, 0.6557], ["B", 0.1272, 0.3221, 0.7771], ["Al", 0.1538, 0.0135, 0.6483], ["O", 0.1127, 0.016, 0.7361], ["O", 0.7382, 0.5685, 0.9674], ["Al", 0.1635, 0.6787, 0.9475], ["O", 0.5278, 0.9918, 0.8042], ["O", 0.3903, 0.3045, 0.8225], ["B", 0.1336, 0.2663, 0.6545], ["Al", 0.4588, 0.7344, 0.9403], ["O", 0.8871, 0.7087, 0.8106], ["Al", 0.1642, 0.898, 0.7604], ["O", 0.1705, 0.8146, 0.7272], ["O", 0.2214, 0.3838, 0.9559], ["O", 0.7784, 0.4952, 0.6948], ["O", 0.8019, 0.6871, 0.8585], ["B", 0.4406, 0.1113, 0.6429], ["B", 0.8269, 0.9779, 0.7776], ["Al", 0.7581, 0.6494, 0.713], ["B", 0.0463, 0.6216, 0.8928], ["O", 0.7481, 0.2303, 0.6753], ["B", 0.5371, 0.5654, 0.7567], ["O", 0.6527, 0.5421, 0.821], ["O", 0.6774, 0.6848, 0.6836], ["O", 0.0769, 0.6059, 0.8653], ["O", 0.5005, 0.5586, 0.6329], ["Al", 0.7948, 0.6438, 0.8941], ["O", 0.8392, 0.5865, 0.739], ["O", 0.3233, 0.0995, 0.9601], ["O", 0.9218, 0.9892, 0.9137], ["O", 0.2057, 0.8472, 0.961], ["O", 0.7077, 0.3571, 0.6391], ["O", 0.9946, 0.5427, 0.6333], ["O", 0.8522, 0.3801, 0.7329], ["O", 0.6068, 0.758, 0.9595], ["B", 0.4446, 0.7278, 0.8258], ["Al", 0.1506, 0.6946, 0.6497], ["B", 0.3576, 0.4725, 0.9461], ["O", 0.9225, 0.8967, 0.9604], ["O", 0.006, 0.6823, 0.6736], ["O", 0.1671, 0.1746, 0.6666], ["O", 0.4543, 0.0298, 0.7084], ["O", 0.31, 0.677, 0.9625], ["O", 0.8065, 0.9839, 0.6689], ["O", 0.5795, 0.8185, 0.8187], ["Al", 0.5512, 0.3923, 0.8006], ["O", 0.4667, 0.8487, 0.9142], ["Al", 0.0487, 0.2855, 0.938], ["O", 0.5145, 0.1893, 0.6678], ["B", 0.6633, 0.2567, 0.661], ["O", 0.4982, 0.0454, 0.6304], ["B", 0.9691, 0.9116, 0.7395], ["Al", 0.4892, 0.2558, 0.8459], ["O", 0.9008, 0.9787, 0.7997], ["O", 0.9159, 0.8229, 0.7141], ["Al", 0.9874, 0.8871, 0.8007], ["O", 0.7866, 0.7523, 0.922], ["O", 0.2046, 0.4677, 0.7817], ["O", 0.1044, 0.4469, 0.7104], ["O", 0.47, 0.4787, 0.9609], ["Al", 0.345, 0.5399, 0.6509], ["O", 0.7015, 0.8368, 0.6295], ["O", 0.6923, 0.217, 0.7657], ["O", 0.3739, 0.077, 0.8487], ["O", 0.3592, 0.9917, 0.9212], ["O", 0.6081, 0.2786, 0.818], ["Al", 0.2763, 0.8065, 0.7966], ["O", 0.9976, 0.2766, 0.7659]]}, "structure_after_r2scan": {"lattice_angstrom": [[9.567, 5.524, 0.0], [-9.567, 5.524, 0.0], [0.0, 0.0, 47.194]], "sites_fractional": [["Ga", 0.0002, 0.5034, 0.5961], ["Ga", 0.1647, 0.8361, 0.5937], ["Ga", 0.9987, 0.9971, 0.5927], ["Ga", 0.1695, 0.3354, 0.5951], ["Ga", 0.3251, 0.6655, 0.5946], ["Ga", 0.3319, 0.1645, 0.5931], ["Ga", 0.4971, 0.5049, 0.5953], ["Ga", 0.6682, 0.8352, 0.5911], ["Ga", 0.4981, 0.0039, 0.5934], ["Ga", 0.6719, 0.3359, 0.5973], ["Ga", 0.8318, 0.6653, 0.595], ["Ga", 0.8297, 0.1591, 0.594], ["N", 0.1628, 0.6678, 0.5803], ["N", 0.3318, 0.0006, 0.5793], ["N", 0.1688, 0.1695, 0.5807], ["N", 0.3325, 0.5025, 0.5806], ["N", 0.4972, 0.8343, 0.5821], ["N", 0.5027, 0.3365, 0.5841], ["N", 0.6657, 0.6653, 0.5806], ["N", 0.8347, 0.9993, 0.5786], ["N", 0.6681, 0.171, 0.5813], ["N", 0.8315, 0.4987, 0.5818], ["N", 0.9954, 0.8277, 0.58], ["N", 0.9986, 0.3329, 0.5834], ["Ga", 0.1658, 0.6668, 0.5394], ["Ga", 0.3326, 0.9995, 0.5387], ["Ga", 0.167, 0.1674, 0.5394], ["Ga", 0.3333, 0.5004, 0.5395], ["Ga", 0.4987, 0.8332, 0.5396], ["Ga", 0.5013, 0.3342, 0.5404], ["Ga", 0.6671, 0.666, 0.5393], ["Ga", 0.8342, 0.0004, 0.5383], ["Ga", 0.6672, 0.1681, 0.5397], ["Ga", 0.8332, 0.4998, 0.5401], ["Ga", 0.9992, 0.8319, 0.5392], ["Ga", 0.0001, 0.3337, 0.5405], ["N", 0.0, 0.5, 0.5259], ["N", 0.1667, 0.8333, 0.5259], ["N", 0.0, 0.0, 0.5259], ["N", 0.1667, 0.3333, 0.5259], ["N", 0.3333, 0.6667, 0.5259], ["N", 0.3333, 0.1667, 0.5259], ["N", 0.5, 0.5, 0.5259], ["N", 0.6667, 0.8333, 0.5259], ["N", 0.5, 0.0, 0.5259], ["N", 0.6667, 0.3333, 0.5259], ["N", 0.8333, 0.6667, 0.5259], ["N", 0.8333, 0.1667, 0.5259], ["Ga", 0.0, 0.5, 0.4845], ["Ga", 0.1667, 0.8333, 0.4845], ["Ga", 0.0, 0.0, 0.4845], ["Ga", 0.1667, 0.3333, 0.4845], ["Ga", 0.3333, 0.6667, 0.4845], ["Ga", 0.3333, 0.1667, 0.4845], ["Ga", 0.5, 0.5, 0.4845], ["Ga", 0.6667, 0.8333, 0.4845], ["Ga", 0.5, 0.0, 0.4845], ["Ga", 0.6667, 0.3333, 0.4845], ["Ga", 0.8333, 0.6667, 0.4845], ["Ga", 0.8333, 0.1667, 0.4845], ["N", 0.1667, 0.6667, 0.4709], ["N", 0.3333, 1.0, 0.4709], ["N", 0.1667, 0.1667, 0.4709], ["N", 0.3333, 0.5, 0.4709], ["N", 0.5, 0.8333, 0.4709], ["N", 0.5, 0.3333, 0.4709], ["N", 0.6667, 0.6667, 0.4709], ["N", 0.8333, 1.0, 0.4709], ["N", 0.6667, 0.1667, 0.4709], ["N", 0.8333, 0.5, 0.4709], ["N", 0.0, 0.8333, 0.4709], ["N", 1.0, 0.3333, 0.4709], ["Ga", 0.1667, 0.6667, 0.4294], ["Ga", 0.3333, 1.0, 0.4294], ["Ga", 0.1667, 0.1667, 0.4294], ["Ga", 0.3333, 0.5, 0.4294], ["Ga", 0.5, 0.8333, 0.4294], ["Ga", 0.5, 0.3333, 0.4294], ["Ga", 0.6667, 0.6667, 0.4294], ["Ga", 0.8333, 1.0, 0.4294], ["Ga", 0.6667, 0.1667, 0.4294], ["Ga", 0.8333, 0.5, 0.4294], ["Ga", 0.0, 0.8333, 0.4294], ["Ga", 1.0, 0.3333, 0.4294], ["N", 0.0, 0.5, 0.4159], ["N", 0.1667, 0.8333, 0.4159], ["N", 0.0, 0.0, 0.4159], ["N", 0.1667, 0.3333, 0.4159], ["N", 0.3333, 0.6667, 0.4159], ["N", 0.3333, 0.1667, 0.4159], ["N", 0.5, 0.5, 0.4159], ["N", 0.6667, 0.8333, 0.4159], ["N", 0.5, 0.0, 0.4159], ["N", 0.6667, 0.3333, 0.4159], ["N", 0.8333, 0.6667, 0.4159], ["N", 0.8333, 0.1667, 0.4159], ["Ga", 0.0, 0.5, 0.3744], ["Ga", 0.1667, 0.8333, 0.3744], ["Ga", 0.0, 0.0, 0.3744], ["Ga", 0.1667, 0.3333, 0.3744], ["Ga", 0.3333, 0.6667, 0.3744], ["Ga", 0.3333, 0.1667, 0.3744], ["Ga", 0.5, 0.5, 0.3744], ["Ga", 0.6667, 0.8333, 0.3744], ["Ga", 0.5, 0.0, 0.3744], ["Ga", 0.6667, 0.3333, 0.3744], ["Ga", 0.8333, 0.6667, 0.3744], ["Ga", 0.8333, 0.1667, 0.3744], ["N", 0.1667, 0.6667, 0.3608], ["N", 0.3333, 1.0, 0.3608], ["N", 0.1667, 0.1667, 0.3608], ["N", 0.3333, 0.5, 0.3608], ["N", 0.5, 0.8333, 0.3608], ["N", 0.5, 0.3333, 0.3608], ["N", 0.6667, 0.6667, 0.3608], ["N", 0.8333, 1.0, 0.3608], ["N", 0.6667, 0.1667, 0.3608], ["N", 0.8333, 0.5, 0.3608], ["N", 0.0, 0.8333, 0.3608], ["N", 1.0, 0.3333, 0.3608], ["H", 0.3333, 1.0, 0.3392], ["H", 0.1667, 0.1667, 0.3392], ["H", 0.3333, 0.5, 0.3392], ["H", 0.5, 0.8333, 0.3392], ["H", 0.6667, 0.6667, 0.3392], ["H", 0.6667, 0.1667, 0.3392], ["H", 0.8333, 0.5, 0.3392], ["H", 0.0, 0.8333, 0.3392], ["H", 1.0, 0.3333, 0.3392], ["Ga", 0.0023, 0.5088, 0.0046], ["Ga", 0.1688, 0.8384, 0.0018], ["Ga", 0.9883, 0.9967, 0.995], ["Ga", 0.161, 0.3275, 0.9972], ["Ga", 0.3327, 0.6666, 0.0023], ["Ga", 0.3354, 0.1613, 0.9992], ["Ga", 0.5011, 0.4954, 0.0012], ["Ga", 0.6602, 0.8242, 0.9987], ["Ga", 0.5031, 0.0021, 0.0025], ["Ga", 0.6886, 0.3457, 0.997], ["Ga", 0.8285, 0.663, 0.9998], ["Ga", 0.8461, 0.1744, 0.9977], ["N", 0.1709, 0.6734, 0.0151], ["N", 0.3341, 0.001, 0.0155], ["N", 0.1654, 0.162, 0.0104], ["N", 0.3309, 0.4959, 0.0131], ["N", 0.5008, 0.8321, 0.014], ["N", 0.5065, 0.3284, 0.0112], ["N", 0.6627, 0.6651, 0.0148], ["N", 0.8262, 0.9952, 0.012], ["N", 0.6744, 0.1694, 0.0125], ["N", 0.8374, 0.5049, 0.0162], ["N", 0.9983, 0.8333, 0.0123], ["N", 0.0063, 0.3424, 0.0141], ["Ga", 0.1674, 0.668, 0.056], ["Ga", 0.3333, 0.0003, 0.0559], ["Ga", 0.1658, 0.1654, 0.0534], ["Ga", 0.3324, 0.4986, 0.0545], ["Ga", 0.5012, 0.8334, 0.0551], ["Ga", 0.5017, 0.332, 0.0539], ["Ga", 0.6664, 0.6672, 0.0552], ["Ga", 0.8321, 0.9989, 0.0536], ["Ga", 0.6691, 0.1682, 0.054], ["Ga", 0.8325, 0.5003, 0.0561], ["Ga", 0.999, 0.8333, 0.054], ["Ga", 0.0009, 0.3337, 0.0551], ["N", 0.0, 0.5, 0.0686], ["N", 0.1667, 0.8333, 0.0686], ["N", 0.0, 0.0, 0.0686], ["N", 0.1667, 0.3333, 0.0686], ["N", 0.3333, 0.6667, 0.0686], ["N", 0.3333, 0.1667, 0.0686], ["N", 0.5, 0.5, 0.0686], ["N", 0.6667, 0.8333, 0.0686], ["N", 0.5, 0.0, 0.0686], ["N", 0.6667, 0.3333, 0.0686], ["N", 0.8333, 0.6667, 0.0686], ["N", 0.8333, 0.1667, 0.0686], ["Ga", 0.0, 0.5, 0.1101], ["Ga", 0.1667, 0.8333, 0.1101], ["Ga", 0.0, 0.0, 0.1101], ["Ga", 0.1667, 0.3333, 0.1101], ["Ga", 0.3333, 0.6667, 0.1101], ["Ga", 0.3333, 0.1667, 0.1101], ["Ga", 0.5, 0.5, 0.1101], ["Ga", 0.6667, 0.8333, 0.1101], ["Ga", 0.5, 0.0, 0.1101], ["Ga", 0.6667, 0.3333, 0.1101], ["Ga", 0.8333, 0.6667, 0.1101], ["Ga", 0.8333, 0.1667, 0.1101], ["N", 0.1667, 0.6667, 0.1236], ["N", 0.3333, 1.0, 0.1236], ["N", 0.1667, 0.1667, 0.1236], ["N", 0.3333, 0.5, 0.1236], ["N", 0.5, 0.8333, 0.1236], ["N", 0.5, 0.3333, 0.1236], ["N", 0.6667, 0.6667, 0.1236], ["N", 0.8333, 1.0, 0.1236], ["N", 0.6667, 0.1667, 0.1236], ["N", 0.8333, 0.5, 0.1236], ["N", 0.0, 0.8333, 0.1236], ["N", 1.0, 0.3333, 0.1236], ["Ga", 0.1667, 0.6667, 0.1651], ["Ga", 0.3333, 1.0, 0.1651], ["Ga", 0.1667, 0.1667, 0.1651], ["Ga", 0.3333, 0.5, 0.1651], ["Ga", 0.5, 0.8333, 0.1651], ["Ga", 0.5, 0.3333, 0.1651], ["Ga", 0.6667, 0.6667, 0.1651], ["Ga", 0.8333, 1.0, 0.1651], ["Ga", 0.6667, 0.1667, 0.1651], ["Ga", 0.8333, 0.5, 0.1651], ["Ga", 0.0, 0.8333, 0.1651], ["Ga", 1.0, 0.3333, 0.1651], ["N", 0.0, 0.5, 0.1787], ["N", 0.1667, 0.8333, 0.1787], ["N", 0.0, 0.0, 0.1787], ["N", 0.1667, 0.3333, 0.1787], ["N", 0.3333, 0.6667, 0.1787], ["N", 0.3333, 0.1667, 0.1787], ["N", 0.5, 0.5, 0.1787], ["N", 0.6667, 0.8333, 0.1787], ["N", 0.5, 0.0, 0.1787], ["N", 0.6667, 0.3333, 0.1787], ["N", 0.8333, 0.6667, 0.1787], ["N", 0.8333, 0.1667, 0.1787], ["Ga", 0.0, 0.5, 0.2201], ["Ga", 0.1667, 0.8333, 0.2201], ["Ga", 0.0, 0.0, 0.2201], ["Ga", 0.1667, 0.3333, 0.2201], ["Ga", 0.3333, 0.6667, 0.2201], ["Ga", 0.3333, 0.1667, 0.2201], ["Ga", 0.5, 0.5, 0.2201], ["Ga", 0.6667, 0.8333, 0.2201], ["Ga", 0.5, 0.0, 0.2201], ["Ga", 0.6667, 0.3333, 0.2201], ["Ga", 0.8333, 0.6667, 0.2201], ["Ga", 0.8333, 0.1667, 0.2201], ["N", 0.1667, 0.6667, 0.2337], ["N", 0.3333, 1.0, 0.2337], ["N", 0.1667, 0.1667, 0.2337], ["N", 0.3333, 0.5, 0.2337], ["N", 0.5, 0.8333, 0.2337], ["N", 0.5, 0.3333, 0.2337], ["N", 0.6667, 0.6667, 0.2337], ["N", 0.8333, 1.0, 0.2337], ["N", 0.6667, 0.1667, 0.2337], ["N", 0.8333, 0.5, 0.2337], ["N", 0.0, 0.8333, 0.2337], ["N", 1.0, 0.3333, 0.2337], ["H", 0.3333, 1.0, 0.2553], ["H", 0.1667, 0.1667, 0.2553], ["H", 0.3333, 0.5, 0.2553], ["H", 0.5, 0.8333, 0.2553], ["H", 0.6667, 0.6667, 0.2553], ["H", 0.6667, 0.1667, 0.2553], ["H", 0.8333, 0.5, 0.2553], ["H", 0.0, 0.8333, 0.2553], ["H", 1.0, 0.3333, 0.2553], ["O", 0.3976, 0.563, 0.9249], ["O", 0.4607, 0.7087, 0.6746], ["O", 0.4323, 0.198, 0.779], ["O", 0.1702, 0.6689, 0.9102], ["O", 0.2201, 0.3591, 0.6333], ["B", 0.057, 0.0861, 0.9095], ["O", 0.1794, 0.2395, 0.7846], ["O", 0.7909, 0.3301, 0.9658], ["O", 0.4433, 0.6039, 0.7678], ["O", 0.5683, 0.4782, 0.7696], ["O", 0.7835, 0.0894, 0.6302], ["B", 0.1903, 0.3979, 0.7044], ["B", 0.3367, 0.9442, 0.853], ["O", 0.1517, 0.0422, 0.9065], ["O", 0.8729, 0.9781, 0.7494], ["B", 0.7978, 0.349, 0.7651], ["O", 0.3555, 0.8835, 0.8779], ["Al", 0.2552, 0.6989, 0.8664], ["B", 0.6054, 0.9311, 0.8024], ["B", 0.3706, 0.7404, 0.6892], ["O", 0.9662, 0.3754, 0.9308], ["O", 0.3427, 0.9159, 0.7661], ["O", 0.0103, 0.9892, 0.63], ["O", 0.2876, 0.4537, 0.6837], ["O", 0.8701, 0.1435, 0.7153], ["B", 0.4024, 0.9128, 0.9066], ["B", 0.881, 0.8805, 0.9342], ["Al", 0.8543, 0.1587, 0.676], ["B", 0.8301, 0.4827, 0.7227], ["B", 0.5401, 0.3804, 0.9009], ["O", 0.1084, 0.7291, 0.7828], ["O", 0.3484, 0.6904, 0.8014], ["Al", 0.1967, 0.1421, 0.7057], ["Al", 0.3529, 0.8809, 0.7296], ["O", 0.0934, 0.2221, 0.9089], ["O", 0.5744, 0.3457, 0.876], ["O", 0.4659, 0.9844, 0.965], ["O", 0.2709, 0.8342, 0.8342], ["O", 0.3825, 0.6704, 0.8511], ["O", 0.269, 0.7579, 0.6793], ["B", 0.4398, 0.1371, 0.6999], ["Al", 0.5716, 0.7423, 0.7065], ["O", 0.1726, 0.851, 0.6324], ["O", 0.3789, 0.2067, 0.7078], ["O", 0.6797, 0.9105, 0.7185], ["O", 0.8504, 0.4548, 0.7833], ["O", 0.0169, 0.2735, 0.662], ["O", 0.6044, 0.6358, 0.7325], ["B", 0.7769, 0.64, 0.8332], ["O", 0.7896, 0.6324, 0.6349], ["Al", 0.9234, 0.6337, 0.7789], ["O", 0.3322, 0.1303, 0.6334], ["Al", 0.6685, 0.6803, 0.6481], ["Al", 0.0682, 0.8158, 0.7], ["B", 0.9118, 0.4147, 0.9519], ["O", 0.0096, 0.549, 0.9643], ["O", 0.1596, 0.275, 0.7184], ["Al", 0.6452, 0.6095, 0.9452], ["O", 0.6325, 0.5132, 0.9114], ["O", 0.9295, 0.6069, 0.9039], ["Al", 0.286, 0.1803, 0.7971], ["O", 0.9649, 0.8278, 0.7648], ["B", 0.8007, 0.0101, 0.7269], ["B", 0.7694, 0.9715, 0.6431], ["B", 0.3459, 0.9772, 0.9553], ["O", 0.7013, 0.9707, 0.7806], ["O", 0.4093, 0.7621, 0.7179], ["B", 0.3306, 0.5763, 0.7835], ["Al", 0.3095, 0.1258, 0.9232], ["Al", 0.5565, 0.1543, 0.7909], ["O", 0.4246, 0.2948, 0.9158], ["O", 0.1654, 0.9766, 0.6843], ["O", 0.2741, 0.6347, 0.6325], ["O", 0.1709, 0.9909, 0.7968], ["O", 0.9761, 0.1846, 0.9694], ["Al", 0.9859, 0.3093, 0.7323], ["Al", 0.8602, 0.5429, 0.6565], ["B", 0.1269, 0.3209, 0.7785], ["Al", 0.1539, 0.0173, 0.6492], ["O", 0.1132, 0.0186, 0.7371], ["O", 0.7371, 0.5643, 0.9685], ["Al", 0.1664, 0.6788, 0.9475], ["O", 0.5267, 0.9922, 0.8053], ["O", 0.3923, 0.3036, 0.8239], ["B", 0.1333, 0.2694, 0.6558], ["Al", 0.4602, 0.7305, 0.9404], ["O", 0.889, 0.7096, 0.8117], ["Al", 0.1644, 0.8989, 0.7615], ["O", 0.1691, 0.8157, 0.7281], ["O", 0.2234, 0.3807, 0.9562], ["O", 0.7805, 0.4967, 0.6959], ["O", 0.8079, 0.6877, 0.8599], ["B", 0.4407, 0.1142, 0.6435], ["B", 0.8267, 0.9781, 0.7789], ["Al", 0.758, 0.649, 0.7139], ["B", 0.0466, 0.6184, 0.8932], ["O", 0.7455, 0.2304, 0.6769], ["B", 0.5367, 0.5661, 0.7577], ["O", 0.6554, 0.5412, 0.823], ["O", 0.6785, 0.6859, 0.6845], ["O", 0.0757, 0.6026, 0.8657], ["O", 0.5006, 0.5589, 0.6338], ["Al", 0.7963, 0.6393, 0.8951], ["O", 0.8386, 0.5864, 0.7403], ["O", 0.3217, 0.0986, 0.9605], ["O", 0.9201, 0.9875, 0.9154], ["O", 0.2079, 0.8463, 0.9614], ["O", 0.709, 0.3581, 0.64], ["O", 0.996, 0.5452, 0.634], ["O", 0.8552, 0.3824, 0.7342], ["O", 0.6072, 0.7544, 0.9601], ["B", 0.4432, 0.7264, 0.8268], ["Al", 0.152, 0.6973, 0.6503], ["B", 0.3592, 0.4685, 0.9463], ["O", 0.9206, 0.8928, 0.9616], ["O", 0.0074, 0.6838, 0.6746], ["O", 0.168, 0.178, 0.6678], ["O", 0.4518, 0.0318, 0.7094], ["O", 0.3119, 0.6759, 0.9627], ["O", 0.8035, 0.9827, 0.6702], ["O", 0.578, 0.8192, 0.8201], ["Al", 0.5537, 0.3939, 0.8021], ["O", 0.4684, 0.8487, 0.9155], ["Al", 0.0511, 0.2837, 0.9384], ["O", 0.5138, 0.1909, 0.6685], ["B", 0.6632, 0.2574, 0.6617], ["O", 0.4993, 0.0489, 0.6311], ["B", 0.9699, 0.9132, 0.7406], ["Al", 0.4902, 0.2526, 0.8468], ["O", 0.8988, 0.9765, 0.8011], ["O", 0.9157, 0.8232, 0.7154], ["Al", 0.9885, 0.8884, 0.802], ["O", 0.7893, 0.7483, 0.923], ["O", 0.2043, 0.4661, 0.7836], ["O", 0.1074, 0.4514, 0.7125], ["O", 0.471, 0.4763, 0.9615], ["Al", 0.3451, 0.5412, 0.6516], ["O", 0.7016, 0.8385, 0.6303], ["O", 0.6953, 0.2187, 0.767], ["O", 0.3741, 0.0751, 0.8503], ["O", 0.3618, 0.9925, 0.9216], ["O", 0.6088, 0.2775, 0.8189], ["Al", 0.2782, 0.808, 0.7974], ["O", 0.9977, 0.2763, 0.7672]]}, "definitions": "The barrier for holes is the channel's valence edge less the insulator's, and that for electrons is the insulator's conduction edge less the channel's. By our own rule, the glass's valence edge passes over one filled level for every 20 anions, which in oxides usually puts it 0.2 to 0.7 eV under the highest, and with nitrogen can put it further. Its conduction edge passes over up to as many empty levels that are spread over fewer than ten atoms.", "run_times": ["r²SCAN and HSE06 on the channel's crystal (4 atoms): 11 s on 16 vCPUs (Intel Xeon).", "melt, quench and vibrations of the glass with PET-MAD, 6 runs (130 atoms): 977 to 2,703 s each on 4 vCPUs (AMD EPYC, Intel Xeon).", "r²SCAN relaxation of the glass in the DFT code, 6 runs (130 atoms): 220 to 573 s each on 16 vCPUs (AMD EPYC, Intel Xeon).", "levels of the glass in the DFT code, once with HSE06 and twice with dielectric-dependent PBE0, 6 runs (130 atoms): 246 to 554 s each on 16 vCPUs (AMD EPYC, Intel Xeon).", "melt and quench of the insulator on the channel with PET-MAD, 10 runs (312 atoms): 1,243 to 1,884 s each on 16 vCPUs (AMD EPYC).", "r²SCAN relaxation of the stack in the DFT code, 10 runs (402 atoms): 347 to 809 s each on 16 vCPUs (AMD EPYC, Intel Xeon)."]}